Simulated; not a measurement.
{"formula": "WFe5Si4", "space_group": "P4/mmm", "property": "band gap", "method": {"name": "HSE06, without phonons or spin–orbit coupling", "program": "dft", "known_error": "In our tests HSE06 closed several narrow gaps, of up to 0.3 eV, and an optical one of 0.75 eV. A zero can also be false where the real crystal has a lower symmetry."}, "notes": ["The remaining notes are on the crystal's structure and ground state.", "r²SCAN puts the magnetic metals Cr, Fe and Co too low in energy beside many of their compounds, so one that has been made can seem unstable, most of all where that element is among its competing phases.", "r²SCAN can give a metal moments that are too large, or that the real one lacks, and can choose the wrong order."], "caution": "Some of these results are doubtful; see the notes after them.", "structure": {"cell": {"a": 2.728, "c": 14.43}, "sites": [["W", "1a", 0, 0, 0], ["Fe", "1d", 0.5, 0.5, 0.5], ["Fe", "2h", 0.5, 0.5, 0.1236], ["Fe", "2h", 0.5, 0.5, 0.3127], ["Si", "2g", 0, 0, 0.2143], ["Si", "2g", 0, 0, 0.405]], "relaxed_in": "r²SCAN", "starting_structure": "a calculated one from the Alexandria database"}, "values": {"band_gap_eV": 0.0}, "ground_state": {"method": "r²SCAN", "program": "dft", "energy_above_hull_meV_per_atom": 79, "band_gap_eV": 0.0, "band_gap_with_spin_orbit_eV": 0.0, "magnetic_order": "antiferromagnetic"}, "notes_on_the_results": {"notes": ["The moments change markedly in HSE06: one on Fe is 0.98 μB, against 0.01 μB in r²SCAN.", "In a metal a hybrid usually overstates the moments of d electrons, so the larger moment needn't be the right one."]}, "run_times": {"this_property": ["HSE06 single point with band energies (20 atoms, 98 k-points, bands at 9 k-points, spin-polarised): 1.7 min on 16 vCPUs (AMD EPYC).", "HSE06 single point (20 atoms, 98 k-points, spin-polarised): 51 s on 16 vCPUs (AMD EPYC).", "Together these used 40 vCPU-minutes."]}}